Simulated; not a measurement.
{"formula": "Cs2PtBr6", "space_group": "Fm-3m", "property": "infrared spectrum", "method": {"name": "r²SCAN+rVV10, from the harmonic vibrations at Γ and the Born charges, with the response to a field in r²SCAN", "program": "dft", "known_error": "In our tests of r²SCAN on 200 measured infrared and Raman lines of 41 crystals, half of the frequencies were within 1.6% and nine in ten within 7%, soft ones worst, but no intensity was compared with a measurement."}, "notes": ["By symmetry, the optical modes are A1g + Eg + 2T2g, seen in Raman spectra alone; 3T1u, seen in infrared spectra alone; and T1g + T2u, seen in neither.", "Only a few kinds of bond are examined in naming a mode's motion, so it may also stretch others.", "The lines are at their harmonic, transverse frequencies. Stability away from Γ wasn't calculated. Intensities are areas, averaged over directions and for a mole of the formula as it's written. A relative one has the largest as 100, and is null where symmetry forbids the line. Only the main shares of the kinetic energy are given.", "The values leave out spin–orbit coupling.", "The remaining notes are on the crystal's structure and ground state.", "In our tests on compounds of Rh, Ir, Pd, Pt or Au with oxygen or a halogen, the gap in r²SCAN+rVV10 was typically 30 to 50% narrower than HSE06's, which may itself be too wide."], "structure": {"cell": {"a": 10.586}, "sites": [["Cs", "8c", 0.25, 0.25, 0.25], ["Pt", "4a", 0, 0, 0], ["Br", "24e", 0.2353, 0, 0]], "relaxed_in": "r²SCAN+rVV10", "starting_structure": "a calculated one from the Materials Project"}, "values": {"infrared_active_lines": 3, "strongest_line_cm-1": 228, "its_intensity_km_per_mol": 148, "total_intensity_km_per_mol": 259, "highest_polar_longitudinal_frequency_cm-1": 233, "lines": [{"frequency_cm-1": 50, "symmetry": "T1g", "relative_intensity": null, "raman_active": false, "kinetic_energy": "Br 100%", "motion": "turns PtBr₆ groups"}, {"frequency_cm-1": 51, "symmetry": "T2g", "relative_intensity": null, "raman_active": true, "kinetic_energy": "Cs 90%"}, {"frequency_cm-1": 62, "symmetry": "T1u", "relative_intensity": 75, "raman_active": false, "kinetic_energy": "Cs 68%, Br 18%"}, {"frequency_cm-1": 95, "symmetry": "T2u", "relative_intensity": null, "raman_active": false, "kinetic_energy": "Br 100%", "motion": "bends PtBr₆ groups"}, {"frequency_cm-1": 111, "symmetry": "T2g", "relative_intensity": null, "raman_active": true, "kinetic_energy": "Br 90%", "motion": "bends PtBr₆ groups"}, {"frequency_cm-1": 123, "symmetry": "T1u", "relative_intensity": 0, "raman_active": false, "kinetic_energy": "Br 84%", "motion": "bends PtBr₆ groups"}, {"frequency_cm-1": 184, "symmetry": "Eg", "relative_intensity": null, "raman_active": true, "kinetic_energy": "Br 100%", "motion": "stretches Pt–Br antisymmetrically"}, {"frequency_cm-1": 205, "symmetry": "A1g", "relative_intensity": null, "raman_active": true, "kinetic_energy": "Br 100%", "motion": "stretches Pt–Br symmetrically"}, {"frequency_cm-1": 228, "symmetry": "T1u", "relative_intensity": 100, "raman_active": false, "kinetic_energy": "Pt 53%, Br 47%", "motion": "stretches Pt–Br antisymmetrically"}]}, "ground_state": {"method": "r²SCAN+rVV10", "program": "dft", "energy_above_hull_meV_per_atom": 0, "magnetic_order": "none"}, "notes_on_the_results": {"notes": ["The Born charges, as means over directions and each element's atoms, are 1.31 for Cs, 1.21 for Pt and −0.64 for Br. A line's dipole needn't follow from the mean Born charges, since their principal values run from −1.45 to −0.23 for Br. A flat surface's strongest phonon polariton, at which the permittivity is −1, lies at 232 cm⁻¹."]}, "run_times": {"this_property": ["r²SCAN+rVV10 finite-difference Γ-point phonons with their ground state (9 atoms, 5×5×5 k-mesh): 22 s on 16 vCPUs (AMD EPYC).", "r²SCAN DFPT permittivity and Born charges with their ground state (9 atoms, 5×5×5 k-mesh, further k-points of its own for the field's response): 10 s on 16 vCPUs (AMD EPYC).", "Together these used 8.5 vCPU-minutes."]}}